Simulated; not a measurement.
{"formula": "Ir2Al5", "space_group": "Cccm", "property": "relaxed structure and formation energy", "method": {"name": "r²SCAN", "program": "our DFT code", "known_error": "On alloys and other crystals with few anions or none in our tests, it missed measured formation enthalpies by 0.05 eV per atom and volumes by 1.5% on average. Its competing phases and elements may have used any of our builds. Put on one zero, their energies agreed within 0.13 meV per atom in nine of ten, but about one magnetic run in fifty ended in another state."}, "notes": ["A learned potential took the relaxation's first steps, and DFT finished it. No distortion of lower symmetry was looked for, except any that an order of spins or orbitals brings, so the crystal may be unstable against one.", "The values with spin–orbit coupling rest on a further run, with no atom moved. All the others leave it out. In our tests on six compounds, our DFT code and VASP differed by 0.01 eV per atom on average in the coupling's effect on the formation energy.", "The hull is built from a list of measured and predicted phases of these elements, in the same method. Most of those were relaxed by a learned potential and then loosely by DFT, which in a few left the potential's cell as it was.", "In our tests the cohesive energies of 22 transition metals missed by 0.4 eV per atom on average, and a compound carries its elements' errors in proportion.", "The states at the Fermi level are averaged over about 0.1 eV.", "A label such as Al1 counts that element's sites, in the structure's order.", "The formation energy is relative to fcc Ir and fcc Al."], "caution": "Some of these results are doubtful; see the notes after them.", "values": {"formation_energy_eV_per_atom": -0.756, "energy_above_hull_meV_per_atom": 58, "cohesive_energy_eV_per_atom": 5.36, "band_gap_eV": 0.0, "states_at_fermi_level_per_eV_per_atom": 0.22, "unenhanced_sommerfeld_coefficient_mJ_per_K2_per_mol_of_atoms": 0.53, "density_g_per_cm3": 8.25, "volume_Å3_per_atom": 14.93, "magnetic_order": "none", "formation_energy_with_spin_orbit_eV_per_atom": -0.744, "band_gap_with_spin_orbit_eV": 0.0, "states_at_fermi_level_with_spin_orbit_per_eV_per_atom": 0.23, "dimensions_of_bonding": 3, "is_polar": false, "nearest_neighbours_Å": {"Ir–Al": 2.52}, "neighbours": {"Ir": "10 Al at 2.52 to 2.80 Å and 1 Ir at 3.01 Å", "Al1": "4 Ir at 2.63 Å and 8 Al (2 at 2.67, 4 at 2.79 and 2 at 2.85 Å) [distorted cuboctahedron]", "Al2": "4 Ir (2 at 2.52 and 2 at 2.65 Å) and 9 Al (5 at 2.67 to 2.85 and 4 at 3.25 Å)", "Al3": "4 Ir (1 at 2.53, 1 at 2.59 and 2 at 2.80 Å) and 11 Al (5 at 2.70 to 2.80 and 6 at 3.25 to 3.30 Å)"}, "lowest_mixture_of_other_formulas": [{"formula": "Ir8Al21", "space_group": "I4_1/a", "share_of_atoms": 0.829, "formation_energy_eV_per_atom": -0.795, "structure_is_by_analogy": true}, {"formula": "IrAl2", "space_group": "Cmcm", "share_of_atoms": 0.171, "formation_energy_eV_per_atom": -0.881, "structure_is_by_analogy": true}], "energy_above_that_mixture_meV_per_atom": 54}, "structure": {"cell": {"a": 6.457, "b": 12.117, "c": 5.343}, "sites": [["Ir", "8l", 0.2405, 0.3742, 0], ["Al", "4a", 0, 0, 0.25], ["Al", "8h", 0, 0.2356, 0.25], ["Al", "8l", 0.1497, 0.5777, 0]], "relaxed_in": "r²SCAN", "before_relaxation": {"source": "a calculated one from the Alexandria database", "space_group": "Cccm", "cell": {"a": 6.558, "b": 12.221, "c": 5.33}, "sites": [["Ir", "8l", 0.2406, 0.3743, 0], ["Al", "4a", 0, 0, 0.25], ["Al", "8h", 0, 0.2351, 0.25], ["Al", "8l", 0.1478, 0.5772, 0]]}}, "notes_on_the_results": {"notes": ["The crystal lies 58 meV per atom above another structure of this formula, one built by analogy with a form of Rh₂Al₅, in space group P6_3/mmc. That structure has a formation energy of −0.814 eV per atom and 15.4 Å³ per atom, and is listed with 28 atoms in its primitive cell. On its own mesh of k-points, that structure's gap is zero in r²SCAN.", "No moments survive from a start with parallel spins."]}, "run_times": {"relaxation_and_ground_state": ["The learned potential PET-MAD, first guess at the structure, which DFT may not use (14 atoms): 11 s on 4 vCPUs (AMD EPYC).", "Our DFT code, r²SCAN single point, 3 runs (14 atoms): from 11 s (48 k-points, spin-polarised) to 19 s (160 k-points, spin-polarised, light settings) on 4 vCPUs (Intel Xeon), summing to 41 s.", "Our DFT code, r²SCAN single point (14 atoms, 420 k-points): 8 s on 16 vCPUs (Intel Xeon).", "Our DFT code, r²SCAN relaxation (14 atoms, 192 k-points, 5 steps): 4 s on 16 vCPUs (AMD EPYC).", "Our DFT code, r²SCAN single point with band energies (14 atoms, 252 k-points, bands at 187 k-points): 13 s on 16 vCPUs (Intel Xeon).", "Our DFT code, r²SCAN single point with density of states (14 atoms, 90 k-points, 720-point k-mesh for the density of states): 18 s on 16 vCPUs (AMD EPYC).", "Our DFT code, r²SCAN+SOC single point with density of states (14 atoms, 90 k-points, 720-point k-mesh for the density of states): 35 s on 16 vCPUs (Intel Xeon).", "Together these used 24 vCPU-minutes."]}}